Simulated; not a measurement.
{"formula": "K2Tl3NpS6", "space_group": "C2/m", "property": "effective masses", "method": {"name": "r²SCAN+rVV10 without spin–orbit coupling or phonons, as the bare bands' conductivity masses, averaged over each edge's carriers at 300 K", "program": "The DFT code and BoltzTraP2 26.3.1"}, "notes": ["A carrier's mass is the harmonic mean over directions.", "The distance to the next band is the least at one k-point, among the states within 0.1 eV of the edge.", "A density-of-states mass gives the effective density of states at 300 K, and can lie under the conductivity mass where a band isn't parabolic.", "Values are capped at 50 mₑ. A heavier mass is only rough, and the interpolation's noise can make it far too light.", "In reality an actinide's 5f bands are much changed by spin–orbit coupling and by correlation, which are left out, so the figures for any edge that is made of them are only a rough guide.", "Coordinates of k are in the reciprocal axes of the conventional cell.", "The remaining notes are on the crystal's structure and ground state.", "Without spin–orbit coupling, a narrow gap in r²SCAN+rVV10 of a compound of Sb, Te, Hg or Tl can be too wide as well as too narrow.", "With spin–orbit coupling a gap in r²SCAN+rVV10 is usually too narrow, so it needn't be nearer the real one than the gap without."], "caution": "Some of these results are doubtful; see the notes after them.", "structure": {"cell": {"a": 7.552, "b": 12.926, "c": 7.268, "beta": 109.33}, "sites": [["K", "4g", 0, 0.1651, 0], ["Tl", "2c", 0, 0, 0.5], ["Tl", "4h", 0, 0.3343, 0.5], ["Np", "2b", 0, 0.5, 0], ["S", "4i", 0.3036, 0, 0.2267], ["S", "8j", 0.2056, 0.3653, 0.2091]], "relaxed_in": "r²SCAN+rVV10", "starting_structure": "a calculated one from the Alexandria database"}, "values": {"electron_mass_mₑ": "over 50", "electron_masses_by_direction_mₑ": {"at 12° from a": "over 50", "at 12° from the normal to the ab plane": "over 50", "along b": "over 50"}, "electron_density_of_states_mass_mₑ": 31, "effective_density_of_conduction_states_at_300_K_per_cm3": 4.2e+21, "conduction_bottom_at": "zone-boundary point k = (0.5, 0.5, −0.5)", "distance_to_the_next_conduction_band_eV": 0.26, "hole_mass_mₑ": 1.6, "hole_masses_by_direction_mₑ": {"at 3° from the normal to the ab plane": 0.89, "along b": 1.9, "at 3° from a": 4.3}, "hole_density_of_states_mass_mₑ": 2.6, "effective_density_of_valence_states_at_300_K_per_cm3": 1e+20, "valence_top_at": "Γ", "distance_to_the_next_valence_band_eV": 0.09}, "ground_state": {"method": "r²SCAN+rVV10", "program": "dft", "energy_above_hull_meV_per_atom": 137, "magnetic_order": "none"}, "notes_on_the_results": {"notes": ["Electrons, whose edge lies at the zone-boundary point k = (0.5, 0.5, −0.5): 500 mₑ at 12° from a, 560 at 12° from the normal to the ab plane and 640 along b, with a harmonic mean of 560. Their density-of-states mass, with all bands and valleys, is 30.6 mₑ. At the edge's own wavevector, the next band lies 0.39 eV higher. Among the states within 0.1 eV of the edge, that vertical distance falls to about 0.26 eV.", "HSE06 puts the conduction bottom at zone-boundary point k = (0, 0, 0.5), so the electrons' masses may differ from these.", "The gap of these bands, 0.72 eV, is well under HSE06's with spin–orbit coupling, 1.31, so their edges may be other states than the real ones, or have other shapes."], "on_the_method": {"known_error": "We have no test on bands as narrow as its electrons', whose masses depend strongly on the functional, and whose real carriers often hop as small polarons."}}, "run_times": {"this_property": ["r²SCAN+rVV10 single point with band energies, 5 runs (12 atoms, 80 k-points): from 11 s (bands at 55 k-points) to 54 s (bands at 320 k-points) on 16 vCPUs, summing to 2.8 min.", "BoltzTraP2, band interpolation and Boltzmann transport (12 atoms, 9 bands, 589 irreducible k-points): 8 s on 4 vCPUs (AMD EPYC).", "Together these used 45 vCPU-minutes."]}}